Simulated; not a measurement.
{"material": "amorphous SiO₂/largely crystalline HfO₂ with an oxide layer of 75% Lu and 25% Ga", "family": "dipole layers between amorphous silica and largely crystalline hafnia", "design": {"dopant": "Ga", "codopant": "Lu", "share": 75}, "added_cations_1e14_per_cm2": {"Ga": 1.81, "Lu": 5.44}, "method": "Learned potentials made this structure. NEP89 quenched the two films, and PET-MAD relaxed them, and then, with every mass set to 25 u, melted the middle of the stack at 5000 K, held it at 3200 K for 4.5 ps, cooled it to 1400 K in 9 ps and then to 100 K, and relaxed it. r²SCAN at 500 eV (PAW, Γ point, dipole correction) then relaxed it for up to 12 steps, towards 0.12 eV/Å. Atoms tagged 0 stayed where the potentials put them, and those tagged 2 moved as one body. The undoped stacks' and crystalline oxides' values were calculated beforehand in the DFT code, with the same PAW files. A threshold shift is the vacuum step of a blank, which is the same stack with a layer of HfO₂, less this stack's.", "check_against_measurements": "This method missed its check: for six elements, differences between mean shifts were 0.32 V off, where 0.25 was allowed and predicting no change gives 0.44. That supports a large change's direction, and not its size. The other quantities are unchecked. No measured shift was compared for Ga. No measured shift was compared for Lu.", "limits": "There is no silicon channel, gate metal or fixed charge, and the layer was put at the interface by hand. The potentials have no explicit long-range electrostatics. PET-MAD's energies favour large dipoles more than r²SCAN's do, so it probably exaggerates differences between layers. The slab's free faces can set its gap. The melt's height is fixed by an assumed volume for each oxide, which the added thickness mostly repeats.", "note": "This is one small glass. Its step scatters from glass to glass by 0.6 to 1.2 V, depending on the layer, so only the mean of many is a prediction. A state's shares are as the DFT code divides it among the atoms, and another division would give other shares.", "zero_of_the_shifts": "The blank only adds HfO₂ to HfO₂, which should shift nothing, yet its vacuum step lies 0.26 ± 0.05 V from that of the stack with no layer, for an unknown cause. So the zero of these shifts is unsure by about that much, and those from the blank were mostly more negative than the measured ones. This layer's mean shift is negative from the blank and positive from the stack with no layer, so the calculation doesn't show which way it moves a threshold.", "threshold_shift_of_all_cells_V": {"mean": -0.138, "standard_error": 0.07, "cells": 128, "mean_from_the_stack_with_no_layer": 0.127}, "r2SCAN": {"vacuum_step_hafnia_less_silica_eV": -2.376, "slab_gap_eV": 3.696, "highest_filled_state_shares": {"Si": 0.0, "O": 0.86, "Hf": 0.01, "Lu": 0.12, "Ga": 0.0}, "lowest_empty_state_shares": {"Si": 0.0, "O": 0.4, "Hf": 0.6, "Lu": 0.0, "Ga": 0.0}, "threshold_shift_V": 0.683, "largest_force_left_eV_per_angstrom": 0.11, "dopants": {"Ga": {"effective_coordination_number": 3.71, "oxygen_bond_angstrom": 1.829, "share_of_its_oxygens_on_Si": 0.5, "share_of_its_oxygens_on_Hf": 0.38}, "Lu": {"effective_coordination_number": 5.17, "oxygen_bond_angstrom": 2.206, "share_of_its_oxygens_on_Si": 0.5, "share_of_its_oxygens_on_Hf": 0.58}}, "Si_O_Si_bridges": 39, "oxygens_on_one_Si": 18, "O_O_bonds": 0}, "structure_from_the_learned_potentials": {"cell_angstrom": [10.5, 10.5, 29.0], "elements": "Si O O O O O Si O O O O O Si Si O Si O O O Si O O O Si O Si Si Si O O Si Si O Si Si Si O O O Si Si O Si O O Si O O O O O Si O Si O O O O Si O Si O Si O O O O O O O O O O O O O O O Hf Hf O O O O O Hf Hf Hf Hf O O O O O O O Hf O Hf Hf O Hf O Hf Hf O O O O O Hf O O O O O O Hf O O O Hf O O Hf Hf O Hf O O Hf O Hf Hf O Hf O O O O O O Hf Hf O Lu O Lu O Lu O O O O O Lu O Ga O O Ga Lu Lu O", "tags": "11011111001111111000010010000111011000100000100000101010101000101110011111122212122121211121221121222221222111211212211212111112221221221112221111111111111111111111", "positions_angstrom": [[4.187, 5.512, 14.309], [5.488, 3.205, 18.376], [5.498, 1.942, 7.807], [4.875, 7.586, 11.665], [9.156, 6.85, 13.997], [3.472, 8.22, 9.629], [2.513, 6.929, 9.44], [10.095, 7.93, 16.284], [8.62, 5.064, 6.707], [3.021, 6.167, 8.013], [9.672, 10.246, 12.132], [2.744, 1.003, 12.027], [4.816, 8.598, 10.425], [9.01, 1.071, 11.444], [1.478, 8.187, 12.461], [9.762, 5.514, 13.291], [9.164, 5.072, 11.842], [2.45, 4.68, 5.804], [6.457, 4.384, 8.036], [3.416, 8.642, 6.268], [3.221, 0.674, 7.447], [8.183, 5.738, 9.336], [1.993, 8.897, 7.064], [6.089, 3.212, 6.984], [9.519, 4.451, 14.526], [8.752, 9.887, 7.329], [2.376, 6.126, 6.498], [6.188, 8.374, 7.819], [5.011, 3.895, 5.981], [3.899, 1.769, 9.907], [1.97, 6.664, 12.42], [4.168, 1.02, 11.305], [9.232, 0.253, 6.029], [7.868, 5.363, 10.904], [1.381, 3.938, 17.07], [0.744, 7.982, 7.59], [3.233, 3.182, 7.799], [9.786, 8.64, 7.501], [1.029, 7.523, 9.114], [7.53, 5.58, 7.823], [8.826, 3.444, 6.608], [0.48, 1.343, 7.647], [0.002, 1.269, 6.087], [3.533, 9.895, 5.238], [2.422, 6.178, 10.885], [3.462, 3.5, 6.2], [7.404, 2.807, 6.137], [4.726, 8.61, 7.201], [8.807, 0.345, 8.648], [3.287, 2.171, 5.293], [3.837, 3.98, 14.332], [3.953, 1.818, 8.348], [5.155, 1.945, 12.247], [2.821, 0.724, 5.84], [5.578, 5.806, 13.499], [9.991, 2.781, 5.68], [4.799, 10.091, 10.989], [9.069, 2.975, 8.15], [6.067, 7.073, 12.629], [6.768, 6.92, 7.401], [9.789, 1.638, 8.707], [0.836, 6.633, 6.66], [5.557, 6.707, 16.717], [7.237, 9.408, 7.155], [6.084, 8.482, 9.42], [3.106, 6.49, 13.586], [10.077, 1.703, 10.317], [3.229, 7.18, 5.587], [1.272, 0.677, 5.326], [7.507, 0.99, 10.854], [0.837, 5.635, 12.962], [6.859, 4.115, 11.035], [2.888, 0.054, 18.09], [2.522, 5.409, 20.159], [7.945, 1.909, 19.911], [10.046, 5.393, 23.713], [1.989, 5.398, 23.752], [7.557, 3.65, 21.944], [5.522, 9.559, 14.95], [0.841, 0.143, 23.333], [10.448, 10.224, 14.739], [10.083, 3.642, 21.756], [1.99, 8.892, 23.753], [4.096, 10.352, 14.028], [4.79, 5.404, 23.694], [1.593, 0.22, 19.66], [3.421, 8.897, 22.218], [1.83, 3.51, 19.8], [1.55, 7.281, 16.535], [0.568, 8.988, 19.787], [4.792, 1.904, 23.696], [0.486, 7.001, 18.316], [10.083, 7.144, 21.756], [4.832, 7.149, 21.736], [0.528, 1.893, 19.73], [5.318, 0.428, 18.821], [8.674, 5.4, 22.24], [6.482, 8.313, 13.597], [8.673, 1.9, 22.24], [0.841, 7.145, 23.335], [7.559, 7.152, 21.945], [6.082, 0.152, 23.328], [4.79, 8.902, 23.692], [9.676, 8.761, 18.242], [0.842, 3.644, 23.335], [2.303, 0.144, 21.935], [4.831, 3.648, 21.74], [3.136, 1.564, 16.076], [8.298, 7.266, 18.07], [2.735, 3.463, 17.897], [6.083, 3.651, 23.328], [5.856, 8.758, 19.747], [2.933, 7.54, 18.059], [7.23, 5.402, 23.757], [3.092, 1.899, 20.041], [2.305, 3.648, 21.938], [10.046, 8.901, 23.712], [4.319, 9.071, 18.483], [8.268, 4.004, 17.895], [1.992, 1.894, 23.752], [6.89, 6.326, 15.948], [6.083, 7.152, 23.325], [3.104, 8.928, 20.148], [7.498, 10.066, 15.024], [1.486, 0.33, 16.04], [7.106, 7.153, 19.608], [1.397, 5.279, 16.19], [3.422, 1.897, 22.221], [7.233, 1.904, 23.762], [7.555, 0.154, 21.946], [7.078, 3.693, 19.368], [7.23, 8.903, 23.758], [3.421, 5.399, 22.22], [4.219, 1.817, 17.749], [2.302, 7.147, 21.933], [8.673, 8.903, 22.239], [8.377, 8.885, 20.095], [0.638, 2.639, 16.426], [5.648, 6.457, 18.329], [4.83, 0.15, 21.739], [10.05, 1.894, 23.709], [10.081, 0.141, 21.753], [1.827, 7.279, 19.751], [7.022, 10.496, 19.757], [8.683, 2.165, 12.669], [9.879, 2.339, 14.491], [5.591, 0.823, 16.297], [3.504, 1.963, 13.993], [7.755, 5.39, 20.229], [1.259, 10.208, 12.833], [0.285, 0.082, 17.759], [2.195, 9.001, 15.782], [8.647, 1.928, 16.15], [4.283, 6.128, 15.864], [0.438, 4.153, 18.418], [8.93, 8.962, 13.959], [5.243, 8.399, 16.672], [6.851, 2.469, 11.701], [8.05, 10.328, 18.016], [1.412, 1.52, 14.175], [7.413, 0.694, 16.458], [9.627, 2.285, 18.043], [8.846, 5.935, 16.266], [7.264, 6.699, 11.623]]}, "structure_after_r2SCAN": {"cell_angstrom": [10.5, 10.5, 29.0], "elements": "Si O O O O O Si O O O O O Si Si O Si O O O Si O O O Si O Si Si Si O O Si Si O Si Si Si O O O Si Si O Si O O Si O O O O O Si O Si O O O O Si O Si O Si O O O O O O O O O O O O O O O Hf Hf O O O O O Hf Hf Hf Hf O O O O O O O Hf O Hf Hf O Hf O Hf Hf O O O O O Hf O O O O O O Hf O O O Hf O O Hf Hf O Hf O O Hf O Hf Hf O Hf O O O O O O Hf Hf O Lu O Lu O Lu O O O O O Lu O Ga O O Ga Lu Lu O", "tags": "11011111001111111000010010000111011000100000100000101010101000101110011111122212122121211121221121222221222111211212211212111112221221221112221111111111111111111111", "positions_angstrom": [[4.282, 5.553, 14.273], [5.683, 3.265, 18.219], [5.498, 1.942, 7.807], [4.929, 7.603, 11.662], [9.258, 6.834, 13.942], [3.492, 8.231, 9.631], [2.536, 6.938, 9.425], [10.234, 7.98, 16.176], [8.62, 5.064, 6.707], [3.021, 6.167, 8.013], [9.74, 10.231, 12.087], [2.804, 1.03, 11.966], [4.846, 8.6, 10.411], [9.055, 1.054, 11.419], [1.5, 8.171, 12.458], [9.847, 5.498, 13.229], [9.241, 5.075, 11.784], [2.45, 4.68, 5.804], [6.457, 4.384, 8.036], [3.416, 8.642, 6.268], [3.221, 0.674, 7.447], [8.228, 5.743, 9.307], [1.993, 8.897, 7.064], [6.089, 3.212, 6.984], [9.611, 4.439, 14.46], [8.752, 9.887, 7.329], [2.376, 6.126, 6.498], [6.188, 8.374, 7.819], [5.011, 3.895, 5.981], [3.949, 1.797, 9.9], [2.034, 6.658, 12.393], [4.238, 1.028, 11.269], [9.232, 0.253, 6.029], [7.932, 5.37, 10.865], [1.57, 3.988, 16.93], [0.744, 7.982, 7.59], [3.233, 3.182, 7.799], [9.786, 8.64, 7.501], [1.05, 7.534, 9.118], [7.53, 5.58, 7.823], [8.826, 3.444, 6.608], [0.48, 1.343, 7.647], [0.002, 1.269, 6.087], [3.533, 9.895, 5.238], [2.487, 6.184, 10.87], [3.462, 3.5, 6.2], [7.404, 2.807, 6.137], [4.726, 8.61, 7.201], [8.807, 0.345, 8.648], [3.287, 2.171, 5.293], [3.955, 4.02, 14.354], [3.953, 1.818, 8.348], [5.224, 1.967, 12.194], [2.821, 0.724, 5.84], [5.659, 5.825, 13.449], [9.991, 2.781, 5.68], [4.842, 10.096, 10.955], [9.069, 2.975, 8.15], [6.155, 7.091, 12.584], [6.768, 6.92, 7.401], [9.789, 1.638, 8.707], [0.836, 6.633, 6.66], [5.686, 6.783, 16.628], [7.237, 9.408, 7.155], [6.11, 8.477, 9.417], [3.164, 6.504, 13.568], [10.112, 1.7, 10.307], [3.229, 7.18, 5.587], [1.272, 0.677, 5.326], [7.551, 0.974, 10.842], [0.924, 5.6, 12.914], [6.922, 4.126, 11.013], [3.061, 0.123, 17.967], [2.732, 5.476, 20.028], [8.12, 1.978, 19.781], [10.156, 5.46, 23.586], [2.099, 5.466, 23.626], [7.667, 3.718, 21.818], [5.667, 9.62, 14.833], [0.951, 0.211, 23.206], [10.552, 10.292, 14.68], [10.193, 3.71, 21.629], [2.1, 8.96, 23.626], [4.274, 10.423, 13.906], [4.901, 5.472, 23.568], [1.756, 0.28, 19.538], [3.531, 8.965, 22.091], [2.052, 3.574, 19.651], [1.706, 7.335, 16.397], [0.743, 9.035, 19.68], [4.902, 1.972, 23.569], [0.648, 7.052, 18.195], [10.193, 7.212, 21.63], [4.942, 7.217, 21.609], [0.73, 1.975, 19.637], [5.489, 0.498, 18.693], [8.784, 5.468, 22.114], [6.606, 8.314, 13.553], [8.784, 1.968, 22.113], [0.951, 7.213, 23.208], [7.669, 7.22, 21.818], [6.192, 0.22, 23.201], [4.901, 8.97, 23.565], [9.847, 8.804, 18.137], [0.953, 3.712, 23.208], [2.413, 0.212, 21.808], [4.941, 3.715, 21.613], [3.281, 1.591, 15.954], [8.456, 7.316, 17.974], [2.931, 3.508, 17.744], [6.194, 3.719, 23.201], [6.015, 8.846, 19.653], [3.082, 7.629, 17.92], [7.341, 5.47, 23.63], [3.272, 1.952, 19.933], [2.416, 3.715, 21.811], [10.156, 8.968, 23.585], [4.482, 9.152, 18.38], [8.464, 4.091, 17.82], [2.103, 1.962, 23.626], [7.017, 6.368, 15.88], [6.194, 7.22, 23.198], [3.268, 9.0, 20.028], [7.643, 10.161, 14.862], [1.623, 0.389, 15.96], [7.25, 7.23, 19.491], [1.568, 5.331, 16.055], [3.532, 1.965, 22.094], [7.344, 1.971, 23.636], [7.665, 0.222, 21.819], [7.24, 3.765, 19.245], [7.341, 8.971, 23.632], [3.532, 5.467, 22.093], [4.421, 1.872, 17.58], [2.413, 7.215, 21.806], [8.783, 8.971, 22.112], [8.538, 8.953, 19.977], [0.8, 2.684, 16.33], [5.78, 6.542, 18.242], [4.94, 0.218, 21.612], [10.161, 1.962, 23.582], [10.192, 0.208, 21.627], [2.004, 7.335, 19.602], [7.191, 10.562, 19.612], [8.754, 2.156, 12.637], [10.001, 2.33, 14.415], [5.754, 0.886, 16.176], [3.603, 2.029, 13.886], [7.884, 5.464, 20.116], [1.354, 10.22, 12.775], [0.44, 0.147, 17.692], [2.323, 9.064, 15.661], [8.807, 1.979, 16.106], [4.396, 6.206, 15.806], [0.652, 4.225, 18.296], [9.078, 8.964, 13.901], [5.397, 8.468, 16.573], [6.925, 2.479, 11.661], [8.197, 10.343, 17.876], [1.524, 1.555, 14.086], [7.578, 0.734, 16.332], [9.809, 2.372, 17.971], [8.978, 5.97, 16.178], [7.337, 6.709, 11.576]]}, "run_times": ["melt and quench of 2 cells with the learned potential PET-MAD, 64 runs (164 atoms): 2,304 to 6,166 s each on 4 vCPUs (AMD EPYC, Intel Xeon).", "r²SCAN relaxation, 128 runs (164 atoms): 111 to 1,505 s each on 16 vCPUs (AMD EPYC, Intel Xeon).", "HSE06 single point, 4 runs (164 atoms): 470 to 1,416 s each on 16 vCPUs (AMD EPYC, Intel Xeon)."]}